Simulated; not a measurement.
{"material": "amorphous Ga₁₇In₆Te₇₇", "family": "selector and phase-change alloys", "design": {"base": "Te", "second": "In", "second_percent": 6, "third": "Ga", "third_percent": 17, "fourth": null, "fourth_percent": 0}, "nominal_atomic_percent": {"Ga": 17.0, "In": 6.0, "Te": 77.0}, "method": "One cell of this glass, which learned potentials quenched from the melt and DFT then relaxed. One cell's values scatter about the glass's. The melts were cooled under a load, which was chosen to bring six trial glasses near their measured densities. So fast a quench leaves more disorder than a real glass has, and the composition may really crystallise or unmix. VASP then calculated the cells in r²SCAN+rVV10 at one k-point, without spin. A cell counts as relaxed if no force is over 0.15 eV/Å. A learned potential proposes how the ions follow a strain or a field, and directions in which it slides are pinned. That can leave one cell's modulus a fifth too high. The moduli are Voigt's averages, an upper bound. Neighbours are counted within 0.4 Å of the sum of their covalent radii but not across four-membered rings, and their means are over the atoms. The mean bond length averages each kind of bond's median. The formation energy is from the elements' crystals and molecules, whose runs had their own cutoff and k-meshes, with no correction. The electrons' responses are plain r²SCAN's. The spectrum is of independent electrons on a finer mesh, with the empty bands raised by HSE06's shift. Tauc's line is fitted where α is 100,000 to 400,000 per cm. The index is at 1550 nm, from that spectrum alone. The index leaves out the defects' absorption, below the Tauc gap or under 0.25 eV in r²SCAN. A nearly gapless cell's index can be a fifth from the others'.", "check_against_measurements": {"summary": "Against measurements on chalcogenide films and glasses, this method's mean error, and its root-mean-square error in a change, were: density 3% low and 4% (32 cases, and 1 with no value); Young's modulus 14% low and 20% (32 cases); index 7% high and 11% (18 cases); dielectric constant κ 4% high and 24% (8 cases, and 2 with no value); Tauc gap 22% low and 29% (27 cases). Over amorphous materials of all sorts, they were 1% high and 2% for 50 bond lengths, and 1% high and 13% for 53 coordination numbers. Between like materials the Tauc gap did no better than predicting no change. There were too few cases to judge dielectric constant κ. No formation energy or thermal conductivity was compared.", "properties": {"density": {"bar": "met", "least_change_taken_as_resolved": "10%"}, "Young's modulus": {"bar": "missed, with an error in a change of 20%, against a bar of 13% and 44% for predicting no change", "least_change_taken_as_resolved": "22%"}, "refractive index": {"bar": "missed, with an error in a change of 11%, against a bar of 3.5% and 22% for predicting no change", "least_change_taken_as_resolved": "13%"}, "mean bond length": {"bar": "missed, with an error in a change of 2.7% among films, against a bar of 2% and 22% for predicting no change", "least_change_taken_as_resolved": "4%"}, "mean coordination number": {"bar": "missed, with an error in a change of 13% (15% among films), against a bar of 10% and 69% for predicting no change", "least_change_taken_as_resolved": "17%"}}, "failed": {"Tauc gap, between like materials": "an error in a change of 29%, against a bar of 9% and 24% for predicting no change"}}, "atoms_in_the_cell": {"Ga": 16, "In": 6, "Te": 75}, "density_g_per_cm3": 5.557, "youngs_modulus_gpa": 21.459, "mean_coordination": 2.866, "mean_bond_length_angstrom": 2.766, "formation_energy_ev_per_atom": -0.132, "bulk_modulus_gpa": 15.204, "shear_modulus_gpa": 8.484, "failures": [], "structure_from_the_learned_potential": {"cubic_cell_side_angstrom": 14.878, "positions_angstrom": {"Ga": [[11.93, 12.24, 8.715], [8.66, 10.466, 13.658], [6.007, 12.184, 11.586], [12.82, 2.519, 0.184], [14.365, 7.689, 4.635], [2.028, 8.863, 1.379], [0.626, 3.063, 12.266], [10.17, 10.222, 1.89], [3.833, 3.795, 12.712], [12.564, 5.668, 12.935], [3.444, 12.631, 9.608], [8.416, 4.4, 5.72], [8.359, 1.301, 7.301], [11.679, 3.139, 7.234], [9.274, 3.286, 12.688], [2.224, 0.362, 4.175]], "In": [[8.816, 7.048, 0.067], [3.647, 0.107, 12.194], [1.168, 10.987, 4.051], [2.776, 11.248, 12.968], [1.922, 2.41, 0.469], [0.174, 13.35, 7.097]], "Te": [[8.634, 12.233, 11.721], [5.463, 7.025, 6.908], [4.569, 5.625, 9.275], [0.121, 13.576, 4.27], [10.245, 8.513, 3.88], [7.862, 11.316, 1.196], [14.0, 3.812, 6.23], [2.602, 9.869, 6.218], [14.114, 7.536, 11.966], [6.986, 13.929, 6.832], [2.94, 6.727, 2.56], [11.528, 14.013, 6.848], [1.494, 13.254, 11.314], [13.252, 7.332, 9.345], [5.449, 14.353, 10.064], [4.398, 14.476, 2.993], [9.779, 6.362, 6.73], [6.603, 3.261, 7.21], [4.411, 10.376, 10.515], [1.386, 12.788, 0.562], [14.476, 9.209, 2.469], [10.103, 11.558, 5.213], [6.94, 8.688, 12.753], [6.381, 8.383, 4.265], [10.564, 14.643, 2.138], [1.735, 4.88, 13.902], [12.881, 9.382, 6.073], [10.92, 13.921, 14.331], [5.304, 10.785, 4.89], [9.129, 0.787, 9.737], [10.839, 9.145, 14.48], [5.788, 5.434, 12.327], [0.625, 5.718, 8.506], [8.289, 14.613, 13.45], [7.384, 5.171, 3.426], [7.997, 7.746, 10.109], [11.622, 1.928, 12.606], [13.292, 1.294, 2.554], [4.498, 1.785, 14.367], [14.869, 1.031, 13.811], [10.06, 10.5, 8.415], [8.041, 2.493, 14.871], [4.976, 12.705, 13.945], [10.282, 2.645, 1.572], [2.441, 7.018, 10.253], [6.931, 9.107, 7.994], [13.577, 12.071, 0.206], [12.014, 11.982, 2.681], [12.347, 1.077, 8.775], [2.176, 8.643, 13.717], [0.296, 1.076, 8.137], [9.922, 5.834, 12.554], [6.452, 8.495, 0.936], [13.222, 5.085, 0.466], [3.03, 12.797, 7.062], [3.0, 1.227, 6.625], [10.001, 2.208, 5.398], [13.105, 10.71, 11.744], [4.555, 3.741, 3.708], [3.254, 11.157, 2.137], [7.74, 12.834, 4.389], [6.099, 5.574, 0.281], [2.04, 7.141, 5.178], [13.204, 3.787, 11.1], [2.654, 2.566, 10.675], [10.861, 9.182, 10.729], [7.481, 2.766, 10.896], [9.979, 6.016, 2.506], [13.161, 5.446, 4.168], [5.802, 1.42, 4.726], [10.29, 4.647, 8.796], [12.284, 13.271, 11.076], [14.209, 10.846, 8.18], [2.892, 3.971, 5.999], [0.99, 2.53, 3.089]]}}, "structure_relaxed_by_dft": {"cubic_cell_side_angstrom": 15.036, "positions_angstrom": {"Ga": [[11.998, 12.315, 8.789], [8.763, 10.66, 13.822], [6.08, 12.326, 11.895], [12.889, 2.553, 0.224], [14.349, 7.743, 4.66], [1.685, 8.932, 1.382], [0.662, 3.06, 12.474], [10.28, 10.408, 1.912], [3.893, 3.795, 12.947], [12.846, 5.707, 13.08], [3.594, 12.76, 9.835], [8.748, 4.488, 5.782], [8.28, 1.395, 7.278], [11.897, 2.853, 7.276], [9.479, 3.491, 12.794], [2.157, 0.404, 4.274]], "In": [[8.797, 7.268, 14.895], [3.611, 0.074, 12.514], [0.73, 11.022, 4.283], [2.891, 11.215, 12.995], [1.899, 2.442, 0.581], [0.464, 13.481, 7.345]], "Te": [[8.692, 12.385, 11.858], [5.232, 7.042, 7.009], [4.566, 5.611, 9.275], [0.054, 13.789, 4.559], [10.349, 8.707, 3.879], [7.949, 11.554, 1.245], [14.158, 3.756, 6.334], [2.657, 10.061, 6.277], [14.326, 7.595, 11.947], [7.187, 14.01, 7.224], [2.838, 6.932, 2.637], [11.638, 14.024, 6.874], [1.55, 13.313, 11.472], [13.318, 7.176, 9.393], [5.512, 14.558, 10.424], [4.141, 14.573, 2.796], [10.297, 6.39, 6.942], [6.75, 3.472, 7.082], [4.579, 10.467, 10.687], [1.104, 13.1, 0.703], [14.276, 9.125, 2.397], [10.188, 11.751, 5.287], [7.084, 8.834, 13.113], [6.606, 8.785, 4.208], [10.607, 14.88, 2.191], [1.782, 4.891, 14.115], [13.467, 10.075, 5.927], [10.874, 14.142, 14.563], [5.346, 11.02, 5.115], [9.354, 1.311, 9.735], [10.955, 9.39, 14.65], [5.877, 5.461, 12.559], [0.596, 5.485, 8.808], [8.401, 14.946, 13.497], [7.808, 5.323, 3.423], [8.635, 7.042, 9.129], [11.73, 2.013, 12.736], [13.413, 1.295, 2.61], [4.498, 1.799, 14.637], [15.019, 1.038, 14.041], [10.231, 10.496, 8.354], [8.203, 2.607, 14.945], [4.894, 12.768, 14.205], [10.384, 2.691, 1.583], [2.414, 6.835, 10.5], [7.029, 8.928, 7.971], [13.648, 12.03, 0.221], [12.046, 12.198, 2.764], [12.678, 0.847, 8.83], [2.035, 8.729, 13.873], [0.404, 1.116, 8.227], [10.218, 5.989, 12.639], [6.556, 8.947, 1.307], [13.465, 5.095, 0.479], [3.252, 12.876, 7.26], [3.344, 1.357, 6.487], [10.108, 2.128, 5.43], [13.128, 10.692, 11.81], [4.683, 3.783, 3.301], [2.727, 11.287, 2.161], [7.735, 13.073, 4.714], [6.253, 5.73, 0.312], [1.869, 7.338, 5.194], [13.428, 3.769, 11.253], [2.731, 2.516, 10.924], [11.034, 9.099, 10.648], [7.463, 3.092, 11.166], [10.185, 6.324, 2.369], [12.866, 5.593, 4.654], [5.938, 1.426, 3.78], [10.326, 3.967, 9.006], [12.302, 13.277, 11.186], [14.41, 11.01, 8.419], [3.148, 3.956, 5.734], [0.873, 2.595, 3.185]]}}, "run_times": ["melt and quench on a learned NEP in LAMMPS, and an anneal on PET-MAD-S 1.6, 6 runs (97 to 103 atoms): 944 to 1,308 s each on 4 vCPUs (AMD EPYC).", "r²SCAN+rVV10 relaxation in VASP, 6 runs (97 to 103 atoms): 806 to 1,928 s each on 16 vCPUs (AMD EPYC, Intel Xeon).", "r²SCAN response to a field in VASP, with no result, 3 runs: 193 to 11,227 s each on 16 vCPUs (AMD EPYC).", "r²SCAN+rVV10 elastic constants in VASP, 6 runs (97 to 103 atoms): 1,127 to 1,779 s each on 16 vCPUs (AMD EPYC, Intel Xeon).", "HSE06 levels in VASP, 4 runs (97 to 103 atoms): 224 to 304 s each on 16 vCPUs (AMD EPYC).", "r²SCAN optical spectrum in VASP, 4 runs (97 to 103 atoms): 475 to 901 s each on 16 vCPUs (AMD EPYC, Intel Xeon).", "r²SCAN response to a field in VASP (97 atoms): 3,074 s on 16 vCPUs (AMD EPYC).", "r²SCAN+rVV10 force constants in VASP (97 atoms): 763 s on 16 vCPUs (AMD EPYC)."]}